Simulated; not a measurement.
{"film": "amorphous In–Zn oxide (In:Zn = 1:5)", "defect": "one added H", "method": "Plane-wave PAW DFT in VASP 6.6.1, with the potentials In_d, Ga_d_GW, Zn, O and H, at 450 eV, in a periodic amorphous cell of about 72 metal atoms, made self-consistent at the one k-point (¼, ¼, ¼). Each run begins with a rough one in PBEsol, which in a charged cell gives a BRMIX warning, as it starts from neutral atoms. Every run is a single point at a structure that r²SCAN relaxed in our DFT code, in a cell that a learned potential had quenched. A defect's structure is a minimum from a search about one site. It needn't be the lowest there, nor its charge the stable one. The cell has one defect for about 100 O, and a uniform background cancels any charge. Its O are matched to the perfect film's by the least movement, which also names any vacant site, and a distance from the defect is from the nearest of that site and its H. r²SCAN and LAK are meta-GGAs, and HSE06 is a screened hybrid. A shift is a core electron's binding energy, as XPS sees it, less its element's mean in the perfect cell. An initial-state shift has no hole, and is that of the depth of r²SCAN's 1s level, for the metals too. A shift with the hole comes from the cost in total energy of taking an electron from one atom's O 1s, In 3d, Ga 2p or Zn 2p shell and out of the cell, while the valence electrons relax, without spin, and the atoms and the other core electrons are held. That cost less the 1s level's depth is set against its mean over eight O, or two atoms of that metal, drawn at random from the perfect cell, and the difference is added to the initial-state shift. A defect's cell is aligned with the perfect one on the levels of the half of the atoms that lie furthest from the defect. The atoms described are any hydroxyl's O, the nearest metal to any H on metal and, where electrons are trapped, the nearby metal or pair of metals whose spheres gain most s electrons in r²SCAN. Beside an H, those must also match the metals that hold the electrons in our DFT code. If that leaves no O or no metal, the most changed one is added, which is that within 4 Å whose 1s level the defect moves most, up or down. In, Ga and Zn count as bonded to O within 2.65, 2.35 and 2.5 Å, and to H within 2.45, 2.2 and 2.25, and H to O within 1.3.", "film's_making": "The film is modelled by 6 cubic, periodic and stoichiometric cells of 150 atoms, with no surface and no hydrogen of their own. A learned potential cooled each from a melt, at 30 K/ps from 1,900 to 700 K, at no pressure. Most compositions were cooled more slowly, but those like this one then tend to crystallise. 2 more of this film's cells were dropped for beginning to crystallise. r²SCAN relaxed the cells to zero pressure, though a cube keeps a shear stress of about 1 GPa, and aged them: it put a vacancy (neutral, and +2) or a proton at each O, or a hydride beside each metal atom, relaxed, undid that and relaxed again, and kept any form that was over 0.04 eV lower with no O–O or metal–metal bond. A wider search can still find lower ones. A sputtered or ALD film isn't made so, and its structure may differ.", "known_errors": "An initial-state shift can have the wrong sign beside a defect: in our first 450 or so defects, r²SCAN's hole added 0.4 to 1.0 eV at a hydroxyl, and took 0.3 to 1.0 eV from a metal with trapped electrons, 0.2 ± 0.1 from a hydride's metal and 0.1 ± 0.2 from an O beside a vacancy. Beside a charged defect that was alone, with no free carriers, the shifts would be roughly 0.2 eV higher for each positive charge and lower for each negative one, which can be 100% of them, and that isn't added. The few drawn atoms leave the zero of the shifts with a hole unsure by about 0.04 eV, or 8% of a shift of 0.5 eV. In five defects' cells, a cutoff of 600 eV or four k-points moved r²SCAN's shifts by at most 0.01 eV, or 2% of their mean size. Between gases, such shifts were within about 5% of those of PySCF with all electrons, though each metal had only two or three gases. No larger cell was tried, and no second code has repeated a film.", "lab_check": "Against hydroxyls' measured O 1s shifts in eight crystalline hydroxides and oxyhydroxides, r²SCAN's were 14% (0.16 eV) off on average, mostly too small, which passes our bar of 25%. LAK's and HSE06's were 12% off. In amorphous InGaZnO₄, ZnGa₂O₄ and ZnAl₂O₄, seven separations of O 1s from a metal's line, less the same in that metal's own oxide, were 92% (0.23 eV) off in r²SCAN, which misses that bar, though the sources themselves scatter by 0.1 to 0.3 eV. The shifts of metal–metal bonds in GaSe and InSe had the right sign and were 33% too small, but are too few for a test. No shift at a vacancy or a hydride was checked.", "series": "XPS shifts: added H atoms in amorphous In–Zn oxide (In:Zn = 1:5)", "cell": {"name": "cell 6, site 120", "atoms_with_no_defect": "In12 Zn60 O78", "side_Å": 12.22, "film's_density_g/cm³": 5.92}, "charge": "+1", "hydrogen_is": "a hydroxyl", "atoms_within_4_Å_of_the_defect_or_described_below,_by_their_numbers_in_this_cell,_xyz_in_Å": "H 150: 0.00 0.00 0.00; O 87: -0.91 -0.40 -0.05; O 120: 1.54 0.57 0.30; Zn 65: -0.46 -1.36 1.76; Zn 53: 1.51 0.48 -1.77; Zn 42: 0.79 2.36 0.11; Zn 18: -1.18 -1.61 -1.57; O 122: -1.00 2.43 0.96; Zn 67: -2.63 0.98 0.24; Zn 41: 1.72 0.57 2.31; O 111: -0.05 0.02 3.10; O 80: 0.80 2.32 -1.97; O 101: 1.12 -2.47 1.77; Zn 56: -1.24 1.57 2.73; O 107: 0.36 -2.90 -1.76; Zn 48: -1.18 2.60 -2.03; O 89: 1.09 -0.50 -3.39; O 132: -3.62 -0.73 -0.30; Zn 38: 3.66 0.68 0.13; O 106: -2.12 -2.24 2.10; O 116: -3.08 0.94 2.20; Zn 32: -3.07 -2.47 0.40; O 90: 3.47 0.57 -1.85", "atoms": [{"line": "O 1s of atom 87", "is": "a hydroxyl's O", "neighbours_(and_how_many_O_each_metal_has)": "Zn at 1.97 Å (4 O), Zn at 2.09 Å (4 O), Zn at 2.22 Å (5 O); H at 0.993 Å", "from_the_defect_Å": 0.99, "in_the_perfect_film": "Zn at 1.92 Å (4 O), Zn at 2.01 Å (4 O), Zn at 2.07 Å (4 O), Zn at 2.12 Å (5 O)", "moved_from_there_Å": 0.48, "initial-state_shift_in_r²SCAN_eV": 0.84, "of_which_the_change_from_the_perfect_film_eV": 0.84, "shift_with_the_hole_eV": {"r²SCAN": 1.44, "LAK": 1.6, "HSE06": 1.49}}, {"line": "Zn 2p of atom 41", "is": "the most changed metal within 4 Å", "neighbours": "O at 1.97, 2.01, 2.02 and 2.02 Å; nearest metal Zn at 2.93 Å", "from_the_defect_Å": 2.94, "in_the_perfect_film": "O at 1.96, 1.98, 2.00 and 2.01 Å; nearest metal Zn at 2.83 Å", "moved_from_there_Å": 0.17, "initial-state_shift_in_r²SCAN_eV": 0.1, "of_which_the_change_from_the_perfect_film_eV": 0.27, "shift_with_the_hole_eV": {"r²SCAN": 0.11, "LAK": 0.15, "HSE06": 0.11}}], "other_atoms_within_4_Å": {"columns": "the atom (and its neighbours), its distance from the defect in Å, its initial-state shift in r²SCAN, and the change in that from the perfect film, in eV", "rows": ["O 120 (Zn4) 1.67 0.25 0.27", "Zn 65 (4 O) 2.27 -0.20 0.06", "Zn 53 (4 O) 2.38 0.28 0.17", "Zn 42 (4 O) 2.49 0.19 0.18", "Zn 18 (4 O) 2.54 0.20 0.23", "O 122 (InZn3) 2.79 -0.14 0.17", "Zn 67 (5 O) 2.81 -0.09 0.04", "O 111 (Zn4) 3.10 0.21 0.24", "O 80 (Zn4) 3.15 0.20 0.20", "O 101 (InZn3) 3.24 0.11 0.06", "Zn 56 (4 O) 3.38 0.09 0.13", "O 107 (InZn3) 3.42 0.05 0.09", "Zn 48 (4 O) 3.51 0.34 0.15", "O 89 (Zn4) 3.60 0.60 0.16", "O 132 (InZn2) 3.70 -0.48 -0.11", "Zn 38 (5 O, was 4 O) 3.73 -0.04 0.03", "O 106 (InZn3) 3.73 -0.12 -0.10", "O 116 (Zn4) 3.90 0.02 0.08", "Zn 32 (4 O) 3.96 -0.24 0.01", "O 90 (Zn4) 3.97 0.02 -0.05"]}, "initial-state_shifts_in_r²SCAN_of_the_cell's_77_O_other_than_a_hydroxyl's": {"mean_change_from_the_perfect_film_of_the_11_within_4_Å_eV": 0.09, "greatest_eV": {"here": 0.6, "at_the_same_sites_in_the_perfect_film": 0.56}, "number_over_+0.8_eV": {"here": 0, "at_the_same_sites_in_the_perfect_film": 0}}, "rough_addition_to_the_shifts_beside_the_defect_if_it_were_alone,_with_no_background_or_free_carriers,_as_a_point_charge_in_the_film's_calculated_static_permittivity_eV": 0.23, "mean_seconds_for_one_hole_on_16_vCPUs,_with_the_last_two_starting_from_r²SCAN's_orbitals": {"the start in PBEsol": 114, "r²SCAN": 198, "LAK": 254, "HSE06": 1542}, "run_times": ["r²SCAN ground state, with core levels and field gradients, in VASP, 2 runs (150 to 151 atoms): 412 to 516 s each on 16 vCPUs (AMD EPYC).", "single points with a core hole in r²SCAN, then LAK, then HSE06, in VASP, 2 runs (151 atoms): 1,857 to 2,363 s each on 16 vCPUs (AMD EPYC).", "LAK ground state, with core levels and field gradients, in VASP (151 atoms): 535 s on 16 vCPUs (AMD EPYC).", "HSE06 ground state, with core levels and field gradients, in VASP (151 atoms): 2,003 s on 16 vCPUs (Intel Xeon)."]}